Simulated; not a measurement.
{"formula": "CdIn2S4", "space_group": "Fd-3m", "property": "relaxed structure and ground state", "method": {"name": "B3LYP", "program": "dft", "in_general": "The crystal is relaxed with density functional theory in a plane-wave PAW code, using B3LYP, a hybrid functional that was fitted to molecules, with a fifth of exact exchange, with spin. DFT starts from a learned potential's guess (PET-MAD or PET-OMat) where that lies near the starting structure, and from the starting structure too where the guess goes far. A few collinear magnetic orders are tried wherever a moment survives, and the relaxation keeps the starting symmetry unless such an order lowers it. All this is at 0 K, for perfectly ordered crystals, without zero-point energy, spin–orbit coupling, a Hubbard U or long-range dispersion forces. Here r²SCAN relaxes each crystal first and searches its magnetic orders. B3LYP then relaxes it again on a coarser k-mesh, and its energy is corrected to the usual mesh by the change that r²SCAN shows between the two. In HSE06, where we tested it, that leaves an error of about 2 meV per atom in an insulator, and up to 20 in a metal. Where both functionals give a crystal no moments and a gap of over 0.15 eV, and r²SCAN shows that the coarser mesh displaces its structure, that is corrected in the same way.", "caveats": ["It is calculated as a normal spinel, with all the Cd on the tetrahedral sites. Real samples can be partly inverted."]}, "structure": {"origin_choice": 2, "cell": {"a": 11.07}, "sites": [["Cd", "8a", 0.125, 0.125, 0.125], ["In", "16d", 0.5, 0.5, 0.5], ["S", "32e", 0.26, 0.26, 0.26]], "relaxed_in": "B3LYP", "starting_structure": "a measured one from the Crystallography Open Database", "before_relaxation": {"space_group": "Fd-3m", "origin_choice": 2, "cell": {"a": 10.797}, "sites": [["Cd", "8a", 0.125, 0.125, 0.125], ["In", "16d", 0.5, 0.5, 0.5], ["S", "32e", 0.261, 0.261, 0.261]]}}, "values": {"volume_Å3_per_atom": 24.23, "density_g_per_cm3": 4.61, "formation_energy_eV_per_atom": -0.726, "band_gap_eV": 2.14, "least_direct_gap_eV": 2.25, "magnetic_order": "none"}, "measured": ["Measured at an unlisted temperature: a = 10.797 Å (Hahn and Klingler, Zeitschrift für anorganische und allgemeine Chemie, 1950; COD 9012323). The relaxed volume is 7.8% larger. In the measured cell, the relaxed fractional coordinates put every atom within 0.02 Å of its measured place."], "notes_on_the_results": {"notes": ["Relaxed CdIn₂S₄: space group Fd-3m, 14 atoms in the primitive cell, 24.23 Å³ per atom, 4.61 g/cm³", "Neighbours: Cd has 4 S at 2.59 Å [CdS₄ tetrahedron]. In has 6 S at 2.66 Å [InS₆ octahedron, angles 85 to 95°]. S has 1 Cd at 2.59 Å and 3 In at 2.66 Å. The shortest In–In distance is 3.91 Å.", "Formation energy: −0.726 eV per atom, from hcp Cd (space group P6_3/mmc), tetragonal In (space group I4/mmm) and orthorhombic S₈ (space group Fddd).", "Magnetism: no moments.", "r²SCAN had relaxed the crystal to 23.24 Å³ per atom.", "Band gap (B3LYP): 2.14 eV, indirect, from a point near k = (0.61, 0.61, 0) to Γ. The least direct gap is 2.25 eV, at Γ. On this structure r²SCAN's gap is 1.51 eV, and its least direct gap is 1.61 eV. Here k is in the reciprocal axes of the conventional cell."]}, "run_times": {"this_calculation": ["r²SCAN single point, 4 runs (14 atoms): from 3 s (16 k-points) to 15 s (3×3×3 k-mesh, spin-polarised) on 4 vCPUs, summing to 27 s.", "r²SCAN relaxation (14 atoms, 3×3×3 k-mesh, 4 steps): 10 s on 4 vCPUs (AMD EPYC).", "B3LYP relaxation (14 atoms, 16 k-points, 5 steps): 64 s on 16 vCPUs (AMD EPYC).", "r²SCAN single point with band energies, 2 runs (14 atoms, 3×3×3 k-mesh): 4 s (bands at 9 k-points) and 7 s (bands at 21 k-points) on 4 vCPUs (AMD EPYC).", "B3LYP single point with band energies (14 atoms, 3×3×3 k-mesh, bands at 1 k-point): 26 s on 16 vCPUs (Intel Xeon).", "Together these used 27 vCPU-minutes."]}}